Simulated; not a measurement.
{"formula": "MgWO4", "space_group": "P2/c", "property": "infrared spectrum", "method": {"name": "r²SCAN, from the harmonic vibrations at Γ and the Born charges", "program": "dft", "known_error": "In our tests of r²SCAN on 200 measured infrared and Raman lines of 41 crystals, half of the frequencies were within 1.6% and nine in ten within 7%, soft ones worst, but no intensity was compared with a measurement."}, "notes": ["By symmetry, the optical modes are 8Ag + 10Bg, seen in Raman spectra alone; and 7Au + 8Bu, seen in infrared spectra alone.", "The lines are at their harmonic, transverse frequencies. Stability away from Γ wasn't calculated. Only some are described one by one, mostly the strongest. Intensities are areas, averaged over directions and for a mole of the formula as it's written. A relative one has the largest as 100, and is null where symmetry forbids the line. Brackets give the direction of the field that is absorbed. Only the main shares of the kinetic energy are given. A line with no motion named may still stretch bonds.", "The values leave out spin–orbit coupling.", "The remaining notes are on the crystal's structure and ground state.", "In a wide-gap oxide of Ti, V, Nb, Ta, Mo or W, the gap in r²SCAN is typically 0 to 15% below the measured edge of absorption, by our tests."], "caution": "The crystal's structure or ground state is in some doubt; see the notes after the results.", "structure": {"cell": {"a": 4.685, "b": 5.687, "c": 4.923, "beta": 90.5}, "sites": [["Mg", "2e", 0, 0.1712, 0.25], ["W", "2f", 0.5, 0.6827, 0.25], ["O", "4g", 0.243, 0.1229, 0.5995], ["O", "4g", 0.284, 0.3925, 0.0634]], "relaxed_in": "r²SCAN", "starting_structure": "a measured one from the Crystallography Open Database"}, "values": {"infrared_active_lines": 15, "strongest_line_cm-1": 569, "its_intensity_km_per_mol": 1258, "total_intensity_km_per_mol": 5595, "highest_polar_longitudinal_frequency_cm-1": 924, "lines": [{"frequency_cm-1": 98, "symmetry": "Bg", "relative_intensity": null, "raman_active": true, "kinetic_energy": "W 90%"}, {"frequency_cm-1": 245, "symmetry": "Bu (⊥ b)", "relative_intensity": 40, "raman_active": false, "kinetic_energy": "O 77%, W 19%"}, {"frequency_cm-1": 302, "symmetry": "Bu (⊥ b)", "relative_intensity": 32, "raman_active": false, "kinetic_energy": "Mg 74%, O 18%"}, {"frequency_cm-1": 338, "symmetry": "Au (∥ b)", "relative_intensity": 20, "raman_active": false, "kinetic_energy": "O 93%"}, {"frequency_cm-1": 348, "symmetry": "Au (∥ b)", "relative_intensity": 20, "raman_active": false, "kinetic_energy": "O 89%"}, {"frequency_cm-1": 355, "symmetry": "Bu (⊥ b)", "relative_intensity": 38, "raman_active": false, "kinetic_energy": "Mg 68%, O 28%"}, {"frequency_cm-1": 569, "symmetry": "Bu (⊥ b)", "relative_intensity": 100, "raman_active": false, "kinetic_energy": "O 89%", "motion": "stretches W–O"}, {"frequency_cm-1": 683, "symmetry": "Au (∥ b)", "relative_intensity": 44, "raman_active": false, "kinetic_energy": "O 96%", "motion": "stretches W–O"}, {"frequency_cm-1": 785, "symmetry": "Bu (⊥ b)", "relative_intensity": 70, "raman_active": false, "kinetic_energy": "O 89%", "motion": "stretches W–O"}, {"frequency_cm-1": 921, "symmetry": "Ag", "relative_intensity": null, "raman_active": true, "kinetic_energy": "O 96%", "motion": "stretches W–O"}], "all_absorbing_lines_cm-1": [197, 245, 268, 277, 302, 338, 348, 355, 446, 468, 507, 569, 683, 785, 874], "their_relative_intensities": [5, 40, 12, 17, 32, 20, 20, 38, 8, 7, 15, 100, 44, 70, 17]}, "measured": ["The measured highest Raman-active phonon that isn't an LO mode is 917 cm⁻¹, by Raman scattering, on a single crystal (Krutyak et al., 2020).", "A measured frequency includes anharmonicity, which a harmonic one leaves out, and a mode that the measurement doesn't see can lie higher."], "ground_state": {"method": "r²SCAN", "program": "dft", "energy_above_hull_meV_per_atom": 0, "magnetic_order": "none"}, "notes_on_the_results": {"notes": ["The measured lines, matched by symmetry and order, are from Ruiz-Fuertes et al. (arXiv:1107.0160).", "The Born charges, as means over directions and each element's atoms, are 2.64 for Mg, 5.73 for W and −2.09 for O.", "The remaining notes are on the crystal's structure and ground state.", "Only estimates put some other structures of this formula higher, so one may still be lower. They rest partly on a stored DFT result in the DFT code's r²SCAN, and partly on a structure that a learned potential relaxed, and DFT didn't."]}, "run_times": {"this_property": ["r²SCAN DFPT Γ-point phonons, permittivity and Born charges with their ground state (12 atoms, 72 k-points, 288-point k-mesh for the field's response in a reduced basis): 6.3 min on 16 vCPUs (Intel Xeon)."]}}